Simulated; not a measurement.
{"material": "Y(0001) on Y-ended YB₂(11−21) (aluminium diboride structure)", "family": "metal films on borides", "design": {"metal": "Y(0001)", "substrate": "YB2(11-21):Y"}, "interface": "Y(0001) on Y-ended YB₂(11−21) (aluminium diboride structure)", "metal_structure": "hcp", "model": "A clean film on a clean face, at 0 K. It is strained to a common cell with at least six of its atoms to a layer, and never to a smaller one or a multiple of that, even where the two lattices match, so it usually meets the face at many different sites. The work of adhesion is the work to part them, or twice the metal's surface energy if that is less. The contact angle follows from it by the Young–Dupré equation.", "method": "r²SCAN+rVV10 with PAW at 450 eV, in the DFT code. The learned potential PET-MAD searched for the face's reconstruction and the film's placing, and DFT relaxed the lowest that it found, with the ceramic's lower half held and the film's outer layers rigid. There is no dipole correction. Each material's crystal and surface energy, and an insulator's band edges, were calculated once beforehand, and aren't among this design's timed runs.", "check_against_measurements": {"summary": "The work of adhesion was compared with published wetting, mostly read at second hand (Samsonov 1973, Passerone 2006 and 2007, and others). Nearly all is of liquid drops, whose works were divided by 0.78, the median ratio of the liquids' measured tensions to the calculated surface energies. On 18 pairs, changes were 1.21 J/m² off, against 1.36 for predicting none. All 18 were calculated to wet fully, though 13 were measured at over 90°, perhaps on oxidised faces. Each value is then twice the metal's surface energy, whatever the substrate. With one disputed pair, Cu on TiB₂, the method is no better than predicting no change. The height is unchecked. Those pairs are all on TiB₂, ZrB₂ and HfB₂, so the other borides are unchecked, as are films of Sb, Bi and compounds.", "properties": {"work of adhesion": {"bar": "missed, with an error in a change of 1.21 J/m² where at most 0.45 was allowed, and 55% of signs right where 80% were needed", "least_change_taken_as_resolved": "1.3 J/m²"}}}, "warnings": ["This face's ending names its highest atoms, or an ionic crystal's highest cation, which needn't make up its whole outer plane."], "caution": "Some of these results are doubtful; see the notes after them.", "work_of_adhesion_J_per_m2": 1.96, "work_to_part_J_per_m2": 1.96, "work_to_part_before_sides_relax_J_per_m2": 2.65, "work_to_part_by_PET_MAD_J_per_m2": 1.62, "given_back_as_sides_relax_J_per_m2": {"film": 0.62, "ceramic": 0.08}, "contact_angle_degrees": 51, "metal_surface_energy_J_per_m2": 1.21, "ceramic_surface_energy_mean_of_both_faces_J_per_m2": 2.2, "first_layer_above_highest_ceramic_atom_angstrom": 1.93, "first_layer_to_nearest_ceramic_atom": {"Y–Y": {"least_angstrom": 3.06, "mean_angstrom": 3.19, "film_atoms": 8, "film_atoms_near_the_least": 8, "near_means_within_angstrom": 0.35}, "Y–B": {"least_angstrom": 2.65, "mean_angstrom": 3.23, "film_atoms": 8, "film_atoms_near_the_least": 4, "near_means_within_angstrom": 0.35}}, "in_the_top_angstrom_of_a_cell_of_the_bare_face": "1 Y and 2 B", "area_angstrom2": 95.7, "film_principal_strains": [0.0463, -0.0176], "angle_as_laid_between_film_shortest_in_plane_bond_and_face_shortest_repeat_degrees": 9.4, "k_mesh": [3, 3, 1], "crystals": ["YB₂ is indexed in P6/mmm, with a = 3.294 Å, c = 3.857 Å, as DFT relaxed it. It started from the Crystallography Open Database's entry 1510853, which PET-MAD relaxed first."], "structure_relaxed_by_PET_MAD": {"cell_angstrom": [[8.282, 4.718, 0.0], [-3.726, 9.436, 0.0], [0.0, 0.0, 29.774]], "elements": ["Y", "Y", "Y", "Y", "B", "B", "B", "B", "B", "B", "B", "B", "Y", "Y", "Y", "Y", "B", "B", "B", "B", "B", "B", "B", "B", "Y", "Y", "Y", "Y", "B", "B", "B", "B", "B", "B", "B", "B", "Y", "Y", "Y", "Y", "B", "B", "B", "B", "B", "B", "B", "B", "Y", "Y", "Y", "Y", "B", "B", "B", "B", "B", "B", "B", "B", "Y", "Y", "Y", "Y", "B", "B", "B", "B", "B", "B", "B", "B", "Y", "Y", "Y", "Y", "Y", "Y", "Y", "Y", "Y", "Y", "Y", "Y", "Y", "Y", "Y", "Y", "Y", "Y", "Y", "Y", "Y", "Y", "Y", "Y", "Y", "Y", "Y", "Y", "Y", "Y", "Y", "Y"], "positions_angstrom": [[0.136, 6.777, 13.492], [5.168, 6.796, 13.496], [2.012, 2.087, 13.584], [3.443, 11.518, 13.508], [-0.056, 9.303, 12.705], [4.947, 9.355, 12.695], [1.749, 4.663, 12.693], [6.831, 4.652, 12.686], [-2.371, 6.094, 12.702], [2.758, 6.064, 12.659], [-0.481, 1.376, 12.666], [0.908, 10.763, 12.753], [-2.679, 8.737, 12.137], [2.416, 8.702, 12.137], [-0.842, 4.0, 12.13], [4.256, 3.986, 12.158], [-0.145, 8.158, 11.279], [4.937, 8.161, 11.28], [1.711, 3.443, 11.318], [3.066, 12.889, 11.3], [-1.22, 6.554, 11.278], [3.837, 6.545, 11.259], [0.627, 1.849, 11.3], [1.982, 11.27, 11.303], [1.311, 5.992, 10.501], [6.38, 5.995, 10.5], [-0.545, 10.715, 10.542], [4.518, 10.716, 10.508], [-1.235, 5.405, 9.781], [3.837, 5.401, 9.777], [0.635, 0.688, 9.781], [1.975, 10.124, 9.787], [0.926, 8.586, 9.796], [5.999, 8.584, 9.795], [2.793, 3.862, 9.802], [4.138, 13.305, 9.799], [-1.586, 7.98, 9.006], [3.486, 7.98, 9.006], [0.277, 3.262, 9.006], [5.349, 3.262, 9.006], [-0.121, 5.858, 8.278], [4.951, 5.858, 8.278], [1.742, 1.14, 8.278], [3.088, 10.576, 8.278], [0.91, 7.389, 8.316], [5.983, 7.389, 8.316], [2.773, 2.671, 8.316], [4.12, 12.107, 8.316], [2.47, 5.302, 7.358], [7.542, 5.302, 7.358], [0.607, 10.021, 7.358], [5.679, 10.021, 7.358], [-1.976, 9.512, 6.926], [3.096, 9.512, 6.926], [-0.113, 4.794, 6.926], [4.959, 4.794, 6.926], [-2.265, 8.184, 5.886], [2.808, 8.184, 5.886], [-0.402, 3.466, 5.886], [4.671, 3.466, 5.886], [0.11, 7.078, 5.53], [5.182, 7.078, 5.53], [1.973, 2.36, 5.53], [3.319, 11.796, 5.53], [1.869, 7.88, 7.083], [6.942, 7.88, 7.083], [3.732, 3.162, 7.083], [5.078, 12.598, 7.083], [0.726, 4.578, 5.5], [5.799, 4.578, 5.5], [-1.136, 9.296, 5.5], [3.936, 9.296, 5.5], [7.347, 5.522, 15.336], [7.847, 9.027, 15.732], [5.925, 12.579, 15.69], [10.992, 10.175, 15.352], [9.141, 14.044, 15.332], [10.334, 6.733, 16.625], [12.709, 13.916, 15.57], [9.731, 17.134, 15.767], [8.663, 5.09, 18.717], [9.816, 8.887, 18.765], [7.499, 11.636, 18.47], [13.329, 9.393, 18.581], [10.991, 12.33, 18.446], [8.693, 15.172, 18.724], [6.31, 8.08, 18.538], [12.134, 15.896, 18.351], [6.755, 6.066, 21.432], [7.894, 9.604, 21.432], [5.461, 12.553, 21.432], [11.465, 10.194, 21.432], [9.033, 13.143, 21.432], [10.326, 6.655, 21.432], [12.604, 13.732, 21.432], [10.172, 16.681, 21.432], [8.756, 5.279, 24.274], [9.895, 8.818, 24.274], [7.463, 11.767, 24.274], [13.467, 9.408, 24.274], [11.034, 12.356, 24.274], [8.602, 15.305, 24.274], [6.324, 8.228, 24.274], [12.173, 15.895, 24.274]]}, "structure_relaxed_by_DFT": {"cell_angstrom": [[8.282, 4.718, 0.0], [-3.726, 9.436, 0.0], [0.0, 0.0, 29.774]], "elements": ["Y", "Y", "Y", "Y", "B", "B", "B", "B", "B", "B", "B", "B", "Y", "Y", "Y", "Y", "B", "B", "B", "B", "B", "B", "B", "B", "Y", "Y", "Y", "Y", "B", "B", "B", "B", "B", "B", "B", "B", "Y", "Y", "Y", "Y", "B", "B", "B", "B", "B", "B", "B", "B", "Y", "Y", "Y", "Y", "B", "B", "B", "B", "B", "B", "B", "B", "Y", "Y", "Y", "Y", "B", "B", "B", "B", "B", "B", "B", "B", "Y", "Y", "Y", "Y", "Y", "Y", "Y", "Y", "Y", "Y", "Y", "Y", "Y", "Y", "Y", "Y", "Y", "Y", "Y", "Y", "Y", "Y", "Y", "Y", "Y", "Y", "Y", "Y", "Y", "Y", "Y", "Y"], "positions_angstrom": [[0.091, 6.764, 13.507], [5.077, 6.876, 13.505], [2.036, 2.079, 13.598], [3.423, 11.555, 13.451], [-0.008, 9.276, 12.693], [4.984, 9.326, 12.604], [1.752, 4.646, 12.687], [6.866, 4.639, 12.665], [-2.337, 6.067, 12.694], [2.78, 6.041, 12.621], [-0.437, 1.362, 12.642], [0.954, 10.755, 12.732], [-2.663, 8.732, 12.067], [2.426, 8.704, 12.092], [-0.823, 3.99, 12.091], [4.278, 3.988, 12.122], [-0.122, 8.145, 11.266], [4.945, 8.165, 11.231], [1.712, 3.434, 11.292], [3.072, 12.89, 11.255], [-1.226, 6.548, 11.268], [3.835, 6.526, 11.238], [0.633, 1.847, 11.28], [1.995, 11.261, 11.276], [1.309, 5.983, 10.492], [6.379, 5.998, 10.502], [-0.541, 10.713, 10.543], [4.524, 10.711, 10.484], [-1.233, 5.402, 9.758], [3.84, 5.406, 9.75], [0.641, 0.689, 9.759], [1.98, 10.123, 9.765], [0.939, 8.577, 9.772], [6.009, 8.577, 9.75], [2.803, 3.857, 9.775], [4.147, 13.304, 9.761], [-1.586, 7.98, 9.006], [3.486, 7.98, 9.006], [0.277, 3.262, 9.006], [5.349, 3.262, 9.006], [-0.121, 5.858, 8.278], [4.951, 5.858, 8.278], [1.742, 1.14, 8.278], [3.088, 10.576, 8.278], [0.91, 7.389, 8.316], [5.983, 7.389, 8.316], [2.773, 2.671, 8.316], [4.12, 12.107, 8.316], [2.47, 5.302, 7.358], [7.542, 5.302, 7.358], [0.607, 10.021, 7.358], [5.679, 10.021, 7.358], [-1.976, 9.512, 6.926], [3.096, 9.512, 6.926], [-0.113, 4.794, 6.926], [4.959, 4.794, 6.926], [-2.265, 8.184, 5.886], [2.808, 8.184, 5.886], [-0.402, 3.466, 5.886], [4.671, 3.466, 5.886], [0.11, 7.078, 5.53], [5.182, 7.078, 5.53], [1.973, 2.36, 5.53], [3.319, 11.796, 5.53], [1.869, 7.88, 7.083], [6.942, 7.88, 7.083], [3.732, 3.162, 7.083], [5.078, 12.598, 7.083], [0.726, 4.578, 5.5], [5.799, 4.578, 5.5], [-1.136, 9.296, 5.5], [3.936, 9.296, 5.5], [7.266, 5.561, 15.252], [8.122, 8.83, 15.511], [6.017, 12.872, 15.523], [11.021, 10.159, 15.257], [9.365, 14.047, 15.231], [10.394, 6.668, 16.659], [13.249, 14.304, 15.242], [9.673, 17.175, 15.562], [8.623, 5.077, 18.559], [9.902, 8.924, 18.61], [7.598, 11.587, 18.104], [13.353, 9.388, 18.37], [11.098, 12.407, 18.202], [8.762, 15.14, 18.595], [6.389, 8.042, 18.248], [12.148, 15.959, 18.03], [6.806, 6.095, 21.194], [7.945, 9.633, 21.194], [5.512, 12.582, 21.194], [11.516, 10.223, 21.194], [9.084, 13.172, 21.194], [10.377, 6.684, 21.194], [12.656, 13.762, 21.194], [10.223, 16.71, 21.194], [8.807, 5.308, 24.036], [9.946, 8.847, 24.036], [7.514, 11.796, 24.036], [13.518, 9.437, 24.036], [11.085, 12.385, 24.036], [8.653, 15.334, 24.036], [6.375, 8.257, 24.036], [12.224, 15.924, 24.036]]}, "notes_on_the_results": {"warnings": ["The first layer's atoms have moved sideways against one another by 0.7 Å in rms, so that layer has turned or rearranged under the rest of the film, and the results are for that structure. In PET-MAD this placing takes 1.62 J/m² to part, against a median of 1.62 for all 16."]}, "run_times": ["search of a film's placings with PET-MAD (104 atoms): 82 s on 16 vCPUs (AMD EPYC).", "r²SCAN+rVV10 relaxation of a slab, 5 runs (32 to 104 atoms): 58 to 408 s each on 16 vCPUs (AMD EPYC, Intel Xeon)."]}